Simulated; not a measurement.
{"formula": "C15H11Cl2NOS", "space_group": "P-1", "property": "electric field gradients and quadrupole couplings", "method": {"name": "r²SCAN+rVV10", "program": "dft", "known_error": "In our tests on 74 crystals, 83 quadrupole couplings of various elements lay typically 10% from the measured ones, and within 25% four times in five, though small ones can be far off."}, "notes": ["The gradients are for atoms at rest. Vzz is the tensor's principal value of largest size. A coupling is the size of eQVzz/h, for the isotope's tabulated quadrupole moment Q (Stone, IAEA, INDC(NDS)-0833, 2021). A site's number counts its element's sites in the structure's order.", "Our tests had no ²H, and no ¹⁴N in a molecule. Where water or a CH₃, NH₃ or NH₄ group turns, a measured coupling is an average, and can be far smaller.", "The remaining notes are on the crystal's structure and ground state.", "In a crystal of molecules, the gap in r²SCAN+rVV10 was typically 35 to 45% narrower than by G₀W₀ in our tests."], "caution": "Some of these results are doubtful; see the notes after them.", "values": {"sites": {"C1": {"Vzz_1e21_V_per_m2": 2.67, "asymmetry": 0.85}, "C2": {"Vzz_1e21_V_per_m2": -2.87, "asymmetry": 0.23}, "C3": {"Vzz_1e21_V_per_m2": 2.69, "asymmetry": 0.18}, "C4": {"Vzz_1e21_V_per_m2": 2.55, "asymmetry": 0.13}, "C5": {"Vzz_1e21_V_per_m2": 2.1, "asymmetry": 0.79}, "C6": {"Vzz_1e21_V_per_m2": 2.38, "asymmetry": 0.21}, "C7": {"Vzz_1e21_V_per_m2": 3.35, "asymmetry": 0.66}, "C8": {"Vzz_1e21_V_per_m2": 2.51, "asymmetry": 0.2}, "C9": {"Vzz_1e21_V_per_m2": 2.69, "asymmetry": 0.15}, "C10": {"Vzz_1e21_V_per_m2": -3.45, "asymmetry": 0.79}, "C11": {"Vzz_1e21_V_per_m2": 3.26, "asymmetry": 0.13}, "C12": {"Vzz_1e21_V_per_m2": 2.37, "asymmetry": 0.52}, "C13": {"Vzz_1e21_V_per_m2": 2.43, "asymmetry": 0.2}, "C14": {"Vzz_1e21_V_per_m2": 2.68, "asymmetry": 0.28}, "C15": {"Vzz_1e21_V_per_m2": -3.63, "asymmetry": 0.66}, "H1": {"Vzz_1e21_V_per_m2": 2.91, "asymmetry": 0.06, "isotope": "2H", "quadrupole_coupling_size_MHz": 0.201, "highest_NQR_line_MHz": 0.154}, "H2": {"Vzz_1e21_V_per_m2": 2.58, "asymmetry": 0.04, "isotope": "2H", "quadrupole_coupling_size_MHz": 0.179, "highest_NQR_line_MHz": 0.136}, "H3": {"Vzz_1e21_V_per_m2": 2.89, "asymmetry": 0.08, "isotope": "2H", "quadrupole_coupling_size_MHz": 0.2, "highest_NQR_line_MHz": 0.154}, "H4": {"Vzz_1e21_V_per_m2": 2.84, "asymmetry": 0.07, "isotope": "2H", "quadrupole_coupling_size_MHz": 0.196, "highest_NQR_line_MHz": 0.151}, "H5": {"Vzz_1e21_V_per_m2": 2.87, "asymmetry": 0.06, "isotope": "2H", "quadrupole_coupling_size_MHz": 0.198, "highest_NQR_line_MHz": 0.152}, "H6": {"Vzz_1e21_V_per_m2": 2.79, "asymmetry": 0.06, "isotope": "2H", "quadrupole_coupling_size_MHz": 0.193, "highest_NQR_line_MHz": 0.148}, "H7": {"Vzz_1e21_V_per_m2": 2.83, "asymmetry": 0.07, "isotope": "2H", "quadrupole_coupling_size_MHz": 0.196, "highest_NQR_line_MHz": 0.15}, "H8": {"Vzz_1e21_V_per_m2": 2.74, "asymmetry": 0.03, "isotope": "2H", "quadrupole_coupling_size_MHz": 0.19, "highest_NQR_line_MHz": 0.144}, "H9": {"Vzz_1e21_V_per_m2": 2.62, "asymmetry": 0.05, "isotope": "2H", "quadrupole_coupling_size_MHz": 0.181, "highest_NQR_line_MHz": 0.138}, "H10": {"Vzz_1e21_V_per_m2": 2.82, "asymmetry": 0.06, "isotope": "2H", "quadrupole_coupling_size_MHz": 0.195, "highest_NQR_line_MHz": 0.149}, "H11": {"Vzz_1e21_V_per_m2": 2.85, "asymmetry": 0.07, "isotope": "2H", "quadrupole_coupling_size_MHz": 0.197, "highest_NQR_line_MHz": 0.151}, "O": {"Vzz_1e21_V_per_m2": -14.6, "asymmetry": 0.18, "isotope": "17O", "quadrupole_coupling_size_MHz": 9.05, "highest_NQR_line_MHz": 2.7}, "N": {"Vzz_1e21_V_per_m2": -8.64, "asymmetry": 0.14, "isotope": "14N", "quadrupole_coupling_size_MHz": 4.27, "highest_NQR_line_MHz": 3.35}, "S": {"Vzz_1e21_V_per_m2": -28.2, "asymmetry": 0.58, "isotope": "33S", "quadrupole_coupling_size_MHz": 47.4, "highest_NQR_line_MHz": 25.0}, "Cl1": {"Vzz_1e21_V_per_m2": 34.6, "asymmetry": 0.15, "Vzz_axis": "towards a neighbouring C", "isotope": "35Cl", "quadrupole_coupling_size_MHz": 68.4, "highest_NQR_line_MHz": 34.3}, "Cl2": {"Vzz_1e21_V_per_m2": 34.5, "asymmetry": 0.1, "Vzz_axis": "towards a neighbouring C", "isotope": "35Cl", "quadrupole_coupling_size_MHz": 68.1, "highest_NQR_line_MHz": 34.1}}}, "structure": {"cell": {"a": 7.839, "b": 9.226, "c": 9.85, "alpha": 89.14, "beta": 76.49, "gamma": 73.07}, "sites": [["C", "2i", 0.0124, 0.1909, 0.2909], ["C", "2i", 0.0688, 0.709, 0.9308], ["C", "2i", 0.0919, 0.7448, 0.0611], ["C", "2i", 0.1535, 0.5625, 0.87], ["C", "2i", 0.183, 0.7853, 0.6302], ["C", "2i", 0.1947, 0.6342, 0.131], ["C", "2i", 0.205, 0.0798, 0.0665], ["C", "2i", 0.2571, 0.4515, 0.9392], ["C", "2i", 0.259, 0.6827, 0.5145], ["C", "2i", 0.2755, 0.4883, 0.07], ["C", "2i", 0.2864, 0.8709, 0.668], ["C", "2i", 0.3098, 0.9826, 0.1622], ["C", "2i", 0.437, 0.665, 0.4359], ["C", "2i", 0.4643, 0.8535, 0.5919], ["C", "2i", 0.4622, 0.2496, 0.5232], ["H", "2i", 0.028, 0.8578, 0.1099], ["H", "2i", 0.0637, 0.2809, 0.3217], ["H", "2i", 0.1362, 0.5319, 0.7697], ["H", "2i", 0.1793, 0.6149, 0.4854], ["H", "2i", 0.2108, 0.6625, 0.2327], ["H", "2i", 0.2291, 0.9515, 0.7575], ["H", "2i", 0.3169, 0.3365, 0.8933], ["H", "2i", 0.3542, 0.8645, 0.1226], ["H", "2i", 0.4328, 0.0167, 0.1597], ["H", "2i", 0.4531, 0.0812, 0.3802], ["H", "2i", 0.4971, 0.5837, 0.3469], ["O", "2i", 0.2631, 0.0709, 0.9398], ["N", "2i", 0.0421, 0.1797, 0.1383], ["S", "2i", 0.1549, 0.0074, 0.3329], ["Cl", "2i", 0.2373, 0.2719, 0.6161], ["Cl", "2i", 0.3999, 0.3499, 0.1609]], "relaxed_in": "r²SCAN+rVV10", "starting_structure": "a measured one from the Crystallography Open Database"}, "ground_state": {"method": "r²SCAN+rVV10", "program": "dft", "energy_above_hull_meV_per_atom": 249, "magnetic_order": "none"}, "notes_on_the_results": {"notes": ["By Löwdin's projections, Cl1's p orbital along the axis of Vzz holds 1.28 electrons, and the two across it 1.93 each on average; Cl2's p orbital along the axis of Vzz holds 1.28 electrons, and the two across it 1.94 each on average. These counts move charge from anions to cations, so they compare only between sites with like neighbours, and to about 0.03 electron. In our tests such counts followed large changes of a gradient, but not always those of about 10%.", "Where the asymmetry is near 1, Vzz's sign and axis say little.", "The remaining notes are on the crystal's structure and ground state.", "Its volume ends 6% smaller than in the measured structure from which it began. The calculation leaves out thermal and zero-point expansion."]}, "run_times": {"this_property": ["r²SCAN+rVV10 single point with electric field gradients (62 atoms, 60 k-points): 16 s on 16 vCPUs (AMD EPYC).", "r²SCAN+rVV10 single point (62 atoms, 60 k-points): 52 s on 16 vCPUs (AMD EPYC).", "Together these used 18 vCPU-minutes."]}}